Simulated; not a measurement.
{"formula": "Ba2PO3N", "space_group": "Pnma", "property": "Seebeck coefficient against doping and temperature", "of": {"carriers": "holes"}, "method": {"name": "Boltzmann equation at a constant relaxation time, on r²SCAN's bands with spin–orbit coupling", "program": "The DFT code and BoltzTraP2 26.3.1", "known_error": "In our only tests with gaps over 1 eV in r²SCAN, on three oxides and TiCoSb, whose gaps reach 2.2 eV, it fell short of all 14 measured coefficients, typically by a third. Our checks add no k-points between the lines that a note describes, so a value can occasionally be off by several times what they show, above all where many bands cross near an edge, as in a supercell."}, "notes": ["Each mass is that of one parabolic band with as many holes and the same conductivity or Seebeck coefficient.", "The values without an axis are for grains of all orientations side by side.", "While one sign of carrier conducts, the coefficient depends on how the relaxation time changes with energy, and not on its length. The second set of values has scattering in proportion to the density of states, which in doped crystals missed measurements by more, nearly always falling short, and sometimes had the wrong sign.", "Doping only moves the Fermi level in the static crystal's bands, which is crude at 10²¹ per cm³. Phonon drag and polarons are left out, and whether the crystal can be so doped or so heated isn't calculated.", "The remaining notes are on the crystal's structure and ground state.", "The gap in r²SCAN is typically 20 to 30% too narrow, by our tests."], "caution": "Some of these results are doubtful; see the notes after them.", "values": {"net_doping_per_cm3": [1e+18, 1e+19, 1e+20, 1e+21], "seebeck_coefficient_microvolt_per_K": {"300 K": [644, 446, 253, 88], "600 K": [728, 530, 332, 146], "900 K": [774, 576, 378, 186]}, "seebeck_coefficient_with_scattering_by_density_of_states_microvolt_per_K": {"300 K": [596, 398, 206, 58], "600 K": [680, 481, 285, 103], "900 K": [725, 527, 329, 138]}, "seebeck_coefficient_by_axis_microvolt_per_K": {"a": {"300 K": [660, 462, 267, 93], "600 K": [764, 565, 369, 193], "900 K": [828, 629, 432, 243]}, "b": {"300 K": [644, 446, 252, 88], "600 K": [725, 527, 330, 142], "900 K": [768, 570, 372, 179]}, "c": {"300 K": [640, 442, 247, 83], "600 K": [723, 525, 328, 144], "900 K": [775, 577, 379, 190]}}, "conductivity_over_relaxation_time_1e18_per_ohm_m_s": {"300 K": [0.018, 0.18, 1.8, 16], "600 K": [0.016, 0.16, 1.6, 14], "900 K": [0.013, 0.13, 1.3, 12]}, "conductivity_over_relaxation_time_by_axis_1e18_per_ohm_m_s": {"a": {"300 K": [0.0033, 0.033, 0.33, 3.3], "600 K": [0.0034, 0.034, 0.34, 3.4], "900 K": [0.0036, 0.036, 0.36, 3.6]}, "b": {"300 K": [0.048, 0.48, 4.7, 42], "600 K": [0.041, 0.41, 4.0, 36], "900 K": [0.034, 0.34, 3.3, 30]}, "c": {"300 K": [0.0041, 0.041, 0.4, 3.3], "600 K": [0.0034, 0.034, 0.33, 2.9], "900 K": [0.0028, 0.028, 0.28, 2.5]}}, "fermi_level_below_the_valence_band_top_eV": {"300 K": [-0.13, -0.07, -0.01, 0.1], "600 K": [-0.32, -0.2, -0.08, 0.07], "900 K": [-0.53, -0.35, -0.17, 0.03]}, "conductivity_mass_in_electron_masses": {"300 K": [1.5, 1.5, 1.6, 1.7], "600 K": [1.8, 1.8, 1.8, 2.0], "900 K": [2.1, 2.1, 2.1, 2.3]}, "seebeck_mass_in_electron_masses": {"300 K": [3.2, 3.2, 3.2, 3.1], "600 K": [3.1, 3.1, 3.1, 2.9], "900 K": [2.9, 2.9, 2.9, 2.8]}, "highest_power_factor_over_relaxation_time_1e10_W_per_m_K2_s": {"300 K": 15, "600 K": 31, "900 K": 42}, "doping_at_that_power_factor_per_cm3": {"300 K": 4e+20, "600 K": 8e+20, "900 K": 1e+21}, "seebeck_coefficient_at_that_power_factor_microvolt_per_K": {"300 K": 148, "600 K": 166, "900 K": 186}, "gap_of_these_bands_eV": 4.1}, "structure": {"cell": {"a": 7.567, "b": 5.771, "c": 10.287}, "sites": [["Ba", "4c", -0.0025, 0.25, 0.1956], ["Ba", "4c", 0.3413, 0.25, 0.9147], ["P", "4c", 0.2704, 0.25, 0.5778], ["O", "4c", 0.4785, 0.25, 0.5825], ["O", "8d", 0.2107, 0.0323, 0.6601], ["N", "4c", 0.1835, 0.25, 0.438]], "relaxed_in": "r²SCAN", "starting_structure": "a calculated one from the Open Quantum Materials Database"}, "ground_state": {"method": "r²SCAN", "program": "dft", "energy_above_hull_meV_per_atom": 0, "magnetic_order": "none"}, "notes_on_the_results": {"notes": ["The bands have a gap of 4.10 eV, against a gap of 4.10 eV without spin–orbit coupling.", "Within 0.3 eV of their top, the valence bands have maxima at Γ (one valley), at the zone-boundary point k = (0, 0, 0.5) (one valley, 0.04 eV lower), at the zone-boundary point k = (0.5, 0, 0) (one valley, 0.06 eV lower), at Γ (one valley, 0.12 eV lower) and further off at other points. Here k is in the reciprocal axes of the conventional cell. Valleys with a barrier of under 15 meV between them count as one. Where two bands cross, the interpolation can make the crossing look like a valley.", "The sums count the calculated bands' states within 1.2 eV of the band edges, with BoltzTraP2's limit on the Fermi function's argument (fd._FD_XMAX) set to 60. For the second set, our script finds the mean squared velocity at each energy in bins of 0.005 meV, on up to eight randomly shifted k-meshes.", "BoltzTraP2 interpolated the bands from 310 k-points that symmetry leaves distinct, and misses further points near the edges by about 1 meV. The crystal's lattice planes lie up to 10.3 Å apart, so each k-point near a band edge was put on a line of 12 across the zone, at right angles to those planes. As a check, the sums were repeated with lines of half as many, and with a Fourier series that is smoother from one line to the next, each time with other random shifts. That changes the given tables of Seebeck coefficients and conductivities by 1% or less, with a coefficient's size taken as at least 86 μV/K and at most 500.", "The highest power factor is sought among the dopings of 10¹⁷ to 10²¹ per cm³ that give the coefficient the carriers' own sign, and leave the Fermi level within 0.5 eV of the gap. At 900 K it is still rising at one of those limits."]}, "run_times": {"this_property": ["r²SCAN+SOC single point with band energies, 3 runs (28 atoms, 24 k-points): from 19 s (bands at 24 k-points) to 1.7 min (bands at 70 k-points) on 16 vCPUs, summing to 3.3 min.", "r²SCAN+SOC single point with band energies (28 atoms, 24 k-points, bands at 135 k-points): 88 s on 16 vCPUs (Intel Xeon).", "BoltzTraP2, band interpolation and Boltzmann transport, 3 runs (28 atoms, 18 bands): from 13 s to 15 s (both of those: 310 irreducible k-points) on 4 vCPUs (Intel Xeon), summing to 42 s.", "BoltzTraP2, band interpolation and search for valleys (28 atoms, 18 bands, 181 irreducible k-points): 2 s on 4 vCPUs (Intel Xeon).", "Together these used 79 vCPU-minutes."]}}